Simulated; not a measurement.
{"formula": "MnHfSnO6", "space_group": "P4_2nm", "property": "lattice thermal conductivity", "of": {"temperature_K": 300}, "method": {"name": "the phonons' Boltzmann equation with three-phonon, four-phonon and isotope scattering but none by spins, and wave-like tunnelling between branches, on forces from r²SCAN+U", "program": "The DFT code, phono3py 4.13 and FourPhonon 1.3, with our own scripts for the force constants", "known_error": "In our test of r²SCAN near 300 K on 44 crystals that are bonded in three dimensions, it lay typically 13% above single crystals' measured values and 50% above polycrystals', and one in ten was off by a factor of 2. None of those was a metal or a magnet, or held hydrogen."}, "notes": ["The conductivity is a mean over directions, for the perfect lattice as it is at 0 K, whether or not that survives to this temperature.", "The force constants were fitted to the forces in 40 randomly displaced supercells, with Born charges found by perturbation theory with PBEsol+U, on the crystal as relaxed in that, with a U of 3.9 eV on Mn.", "The forces are those of the antiferromagnetic state that was calculated, at 0 K. Heat that the spins carry is left out, and so is their scattering of phonons. That scattering would lower the lattice's part, above all where the spins are disordered. In our test at 300 K, MnF₂, MnO and MnTe, and NiO and Fe₂O₃ with a U, came out at 0.7 to 1.4 times their measured conductivities, but Cr₂O₃ at 3.4 times.", "The strongest bonds set the cubic forces' share, which says little of a loosely held atom.", "The carriers' medians are weighted by the heat that each mode carries, and that of the free path needn't be the product of the other two. These medians follow whichever modes still carry the heat, so more scattering can raise them.", "Branches are counted from the lowest at each wavevector.", "The phonons' mesh has 405 wavevectors, and a listed mode's share of the heat is that of all its equivalent wavevectors together. The modes nearest Γ also stand for the longer waves that the mesh misses, so their shares, and those of the lowest frequencies, depend on the mesh.", "Tunnelling between branches is in the conductivity, and is left out of the shares of the heat and of the medians.", "The crystal is taken as perfectly ordered, and any mixing of its elements on one kind of site, as in a solid solution, would usually lower the conductivity, and greatly if their masses differ widely.", "The heat capacity and the diffusivity too are the vibrations' alone.", "Wavevectors q are in the reciprocal axes of the conventional cell.", "The values leave out spin–orbit coupling.", "The remaining notes are on the crystal's structure and ground state.", "In our tests on oxides, the gap in r²SCAN with a U missed measured ones by 0.5 eV on average, and was about as often too wide as too narrow.", "r²SCAN+U can choose the wrong magnetic order, or give one to a crystal that really has none."], "structure": {"cell": {"a": 4.677, "c": 9.297}, "sites": [["Mn", "2a", 0, 0, 0], ["Hf", "2a", 0, 0, 0.3328], ["Sn", "2a", 0, 0, 0.6656], ["O", "4c", 0.1894, 0.1894, 0.1562], ["O", "4c", 0.1868, 0.1868, 0.8428], ["O", "4c", 0.2096, 0.2096, 0.4996]], "relaxed_in": "r²SCAN+U (U = 1.7 eV on Mn)", "starting_structure": "a calculated one from the Alexandria database"}, "values": {"conductivity_W_per_m_K": 15, "conductivity_by_axis_W_per_m_K": {"a": 16, "b": 16, "c": 14}, "isotopically_pure_conductivity_W_per_m_K": 15, "conductivity_in_100_nm_grains_W_per_m_K": 8.1, "conductivity_by_axis_within_one_100_nm_grain_W_per_m_K": {"a": 8.9, "b": 8.9, "c": 6.6}, "frequency_below_which_heat_is_carried_in_100_nm_grains_cm-1": {"50%": 97, "90%": 245}, "percent_of_heat_by_the_lowest_three_branches_in_100_nm_grains": 51, "lattice_thermal_diffusivity_mm2_per_s": 5.6, "isochoric_heat_capacity_MJ_per_m3_K": 2.72, "heat_carriers": {"median_free_path_nm": 76, "median_speed_km_per_s": 3.2, "median_lifetime_ps": 24, "percent_of_heat_capacity_that_carries_half_the_heat": 0.76}, "frequency_below_which_heat_is_carried_cm-1": {"50%": 73, "90%": 198}, "percent_of_heat_by_frequency_cm-1": {"0 to 50": 31, "50 to 100": 41, "100 to 150": 13, "150 to 200": 5, "200 to 250": 4, "250 to 300": 2, "over 300": 3}, "percent_of_heat_by_branch": {"1": 29, "2": 19, "3": 21, "4": 5, "5": 7, "6": 2, "7 to 54": 16}, "modes_that_carry_the_most_heat": [{"branch": 1, "at": "q = (1/9, 0, 0)", "equivalent_wavevectors": 4, "frequency_cm-1": 30, "speed_km_per_s": 3.7, "lifetime_ps": 160, "percent_of_heat": 5.8}, {"branch": 3, "at": "q = (1/9, 0, 0)", "equivalent_wavevectors": 4, "frequency_cm-1": 49, "speed_km_per_s": 5.9, "lifetime_ps": 51, "percent_of_heat": 4.7}, {"branch": 3, "at": "q = (0, 0, 1/5)", "equivalent_wavevectors": 2, "frequency_cm-1": 56, "speed_km_per_s": 7.6, "lifetime_ps": 64, "percent_of_heat": 4.2}, {"branch": 3, "at": "q = (1/9, 0, 1/5)", "equivalent_wavevectors": 8, "frequency_cm-1": 74, "speed_km_per_s": 6.1, "lifetime_ps": 26, "percent_of_heat": 4.1}, {"branch": 1, "at": "q = (1/9, 0, 1/5)", "equivalent_wavevectors": 8, "frequency_cm-1": 39, "speed_km_per_s": 3.5, "lifetime_ps": 76, "percent_of_heat": 4.0}, {"branch": 1, "at": "q = (1/9, 1/9, 1/5)", "equivalent_wavevectors": 8, "frequency_cm-1": 38, "speed_km_per_s": 2.9, "lifetime_ps": 80, "percent_of_heat": 2.6}, {"branch": 2, "at": "q = (1/9, 0, 1/5)", "equivalent_wavevectors": 8, "frequency_cm-1": 49, "speed_km_per_s": 4.4, "lifetime_ps": 32, "percent_of_heat": 2.6}, {"branch": 1, "at": "q = (0, 0, 1/5)", "equivalent_wavevectors": 2, "frequency_cm-1": 27, "speed_km_per_s": 3.6, "lifetime_ps": 170, "percent_of_heat": 2.6}], "heat_capacity_weighted_anharmonic_linewidth_percent_of_frequency": 1.1, "cubic_forces_at_classical_thermal_displacements_percent_of_harmonic": 14, "four_phonon_percent_of_heat_carrying_phonons_scattering": 3, "tunnelling_percent_of_conductivity": 3}, "ground_state": {"method": "r²SCAN+U", "program": "dft", "energy_above_hull_meV_per_atom": 72, "magnetic_order": "antiferromagnetic"}, "notes_on_the_results": {"notes": ["The conductivity would be 3% higher without four-phonon scattering, and unchanged in the relaxation-time approximation.", "Our own correction for the longest sound waves, which phono3py's mesh samples poorly, gives 16% of the conductivity.", "The grains' walls are taken to scatter every phonon. The conductivity in grains includes 0.39 W/(m K) of tunnelling, which was calculated again with the walls' scattering added to the modes' widths. The values by axis within one grain include tunnelling.", "By the fitted force constants, the lowest optical mode at Γ is 78 cm⁻¹, moving the atoms mostly perpendicular to c, with 74% of its kinetic energy on Hf and 21% on Sn; and the lowest mode of the waves that double the cell, at Z, is 57 cm⁻¹, moving the atoms mostly perpendicular to c, with 61% of its kinetic energy on Hf, 21% on Sn and 11% on O. A mode can be low because its atoms are heavy, so these shares needn't show which atom is held most loosely.", "A separate calculation of its harmonic spectrum, by frozen waves, found no imaginary mode at its own wavevectors."]}, "run_times": {"this_property": ["Drawing of randomly displaced supercells: 3 s on 4 vCPUs (AMD EPYC).", "r²SCAN+U single point, 44 runs (spin-polarised): from 47 s (108 atoms, 6 k-points) to 4.9 min (180 atoms, 12 k-points) on 16 vCPUs (AMD EPYC), summing to 78 min.", "PBEsol+U single point (36 atoms, 32 k-points, spin-polarised): 32 s on 4 vCPUs (AMD EPYC).", "PBEsol+U single point (36 atoms, 100 k-points, spin-polarised): 21 s on 16 vCPUs (AMD EPYC).", "PBEsol+U relaxation (36 atoms, 32 k-points, spin-polarised, 5 steps): 16 s on 16 vCPUs (AMD EPYC).", "PBEsol+U single point with band energies, 2 runs (36 atoms, 100 k-points, spin-polarised): 16 s (bands at 3 k-points) and 42 s (bands at 39 k-points) on 16 vCPUs (AMD EPYC).", "PBEsol+U DFPT permittivity and Born charges with their ground state (36 atoms, 75 k-points, further k-points of its own for the field's response, spin-polarised): 2.4 min on 16 vCPUs (AMD EPYC).", "phono3py and FourPhonon, phonon Boltzmann transport with three-phonon scattering and randomly sampled four-phonon processes, after a fit of force constants to given forces (18 atoms, 405 three-phonon q-points): 2.8 min on 16 vCPUs (AMD EPYC).", "Together these used 23 vCPU-hours."]}}